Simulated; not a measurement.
{"formula": "Ca2CrN3", "space_group": "C2/c", "property": "electric field gradients and quadrupole couplings", "method": {"name": "r²SCAN", "program": "dft", "known_error": "In our tests on 74 crystals, none a known magnet or with a U, 83 quadrupole couplings lay typically 10% from the measured ones, but small ones can be far off, and in four salts with nearly degenerate d orbitals Fe's Mössbauer splittings were mostly 1.6 to 3 times too large."}, "notes": ["The gradients are for atoms at rest. Vzz is the tensor's principal value of largest size. A coupling is the size of eQVzz/h, for the isotope's tabulated quadrupole moment Q (Stone, IAEA, INDC(NDS)-0833, 2021). A site's number counts its element's sites in the structure's order.", "The remaining notes are on the crystal's structure and ground state.", "r²SCAN can choose the wrong magnetic order, or give one to a crystal that really has none."], "caution": "Some of these results are doubtful; see the notes after them.", "structure": {"cell": {"a": 5.461, "b": 10.364, "c": 11.531, "beta": 91.29}, "sites": [["Ca", "8f", 0.2321, 0.1106, 0.4217], ["Ca", "8f", 0.2383, 0.2007, 0.854], ["Cr", "8f", 0.2388, 0.4988, 0.3383], ["N", "4e", 0, 0.0122, 0.25], ["N", "4e", 0, 0.5735, 0.25], ["N", "8f", 0.1995, 0.3355, 0.3679], ["N", "8f", 0.2226, 0.0936, 0.0389]], "relaxed_in": "r²SCAN", "starting_structure": "a guess, made by putting other elements into another crystal's structure, and relaxing or resizing it with learned potentials"}, "values": {"sites": {"Ca1": {"Vzz_1e21_V_per_m2": 2.21, "asymmetry": 0.99, "isotope": "43Ca", "quadrupole_coupling_size_MHz": 2.18, "highest_NQR_line_MHz": 0.419}, "Ca2": {"Vzz_1e21_V_per_m2": -3.07, "asymmetry": 0.43, "isotope": "43Ca", "quadrupole_coupling_size_MHz": 3.03, "highest_NQR_line_MHz": 0.637}, "Cr": {"Vzz_1e21_V_per_m2": 3.89, "asymmetry": 0.36, "isotope": "53Cr", "quadrupole_coupling_size_MHz": 14.1, "highest_NQR_line_MHz": 7.21}, "N1": {"Vzz_1e21_V_per_m2": 1.07, "asymmetry": 0.98, "isotope": "14N", "quadrupole_coupling_size_MHz": 0.53, "highest_NQR_line_MHz": 0.528}, "N2": {"Vzz_1e21_V_per_m2": -0.85, "asymmetry": 0.96, "Vzz_axis": "along a", "isotope": "14N", "quadrupole_coupling_size_MHz": 0.422, "highest_NQR_line_MHz": 0.417}, "N3": {"Vzz_1e21_V_per_m2": 1.65, "asymmetry": 0.43, "Vzz_axis": "at 86° to its shortest bond (to Cr)", "isotope": "14N", "quadrupole_coupling_size_MHz": 0.813, "highest_NQR_line_MHz": 0.697}, "N4": {"Vzz_1e21_V_per_m2": 1.51, "asymmetry": 0.43, "Vzz_axis": "at 80° to its shortest bond (to Cr)", "isotope": "14N", "quadrupole_coupling_size_MHz": 0.745, "highest_NQR_line_MHz": 0.64}}}, "ground_state": {"method": "r²SCAN", "program": "dft", "energy_above_hull_meV_per_atom": 39, "magnetic_order": "antiferromagnetic"}, "notes_on_the_results": {"notes": ["By Löwdin's projections, N1's p orbital along the axis of Vzz holds 1.37 electrons, and the two across it 1.38 each on average; N3's p orbital along the axis of Vzz holds 1.38 electrons, and the two across it 1.40 each on average; N4's p orbital along the axis of Vzz holds 1.36 electrons, and the two across it 1.40 each on average. These counts move charge from anions to cations, so they compare only between sites with like neighbours, and to about 0.03 electron. In our tests an imbalance of under 0.2 electron followed the gradient poorly.", "The gradients are those of the magnetic state, whose order, uneven filling of the orbitals or slight distortion can give a site a gradient or an asymmetry that the structure's symmetry forbids. Where it makes a site's atoms differ, the largest is given. Vzz runs from +1.58 to +1.65 at N3, from −2.20 to +2.21 at Ca1 and from −3.07 to −2.96 at Ca2. An NQR line leaves out the hyperfine field of that order, which would split it.", "Where the asymmetry is near 1, Vzz's sign and axis say little.", "The remaining notes are on the crystal's structure and ground state.", "The crystal lies 39 meV per atom above another structure of this formula, a measured one (COD 7012864) in space group P-1.", "Calculated moments can open a gap as narrow as this crystal's in one that is really a metal, as r²SCAN's do in TaSe₂, though a real gap may also be wider."]}, "run_times": {"this_property": ["r²SCAN single point with electric field gradients, 2 runs (48 atoms, spin-polarised): 4.2 min (84 k-points) and 15 min (168 k-points) on 16 vCPUs (AMD EPYC).", "r²SCAN single point (48 atoms, 160 k-points, spin-polarised): 11 min on 16 vCPUs (AMD EPYC).", "Together these used 7.8 vCPU-hours."]}}